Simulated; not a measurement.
{"formula": "MgBr2", "space_group": "P-3m1", "property": "phonon spectrum", "method": {"name": "harmonic phonons by finite displacements in r²SCAN+rVV10", "program": "The DFT code for the forces and phonopy 4.13 for the interpolation, with our own scripts for the force constants and sums", "known_error": "In our tests of r²SCAN on insulators without moments, the highest optical frequency at Γ, without any longitudinal shift, was typically 1.3% from the measured one (91 crystals) and the entropy at 298 K 1.2% (62), with nine in ten within about 6 and 4%, but one soft polar mode was 30% too low."}, "notes": ["The force constants are from frozen waves at 14 distinct wavevectors, on a superlattice that is at least 18 Å across.", "The LO–TO splitting is from Born charges and ε∞ found by perturbation theory with r²SCAN.", "The optical frequencies at Γ are without the shift of the longitudinal modes.", "The sums over the modes are given whether or not the crystal survives to each temperature, and leave out anharmonicity and thermal expansion.", "An instability between the calculated wavevectors could be missed, as could a weak one to a uniform strain.", "The Debye temperature is that of a Debye spectrum with the same mean frequency, and can lie far from the usual one, which rests on the sound waves.", "The dispersion's lines are in the reciprocal axes of the conventional cell, and run from Γ up to the wave that doubles the primitive cell. A point with * is interpolated, which is least sure for the lowest branches, and can make a real mode imaginary. At ζ = 0 the longitudinal modes have their shift for that direction.", "The remaining notes are on the crystal's structure and ground state.", "The gap of a halide in r²SCAN+rVV10 is typically 25 to 35% too narrow, by our tests."], "values": {"has_imaginary_modes": false, "highest_frequency_cm-1": 340, "optical_frequencies_at_gamma_cm-1": [97, 97, 153, 208, 208, 304], "highest_longitudinal_frequency_at_gamma_cm-1": 340, "frequencies_at_zone_boundary_cm-1": {"A": [22, 22, 45, 93, 93, 147, 209, 209, 340], "L": [80, 87, 95, 113, 130, 150, 203, 210, 304], "M": [85, 89, 90, 114, 129, 148, 203, 211, 309]}, "dispersion_cm-1": {"(ζ, 0, 0)": {"ζ = 0": [0, 0, 0, 97, 97, 153, 208, 303, 304], "ζ = 1/8*": [19, 28, 51, 98, 108, 151, 208, 283, 302], "ζ = 1/4*": [43, 54, 92, 99, 127, 147, 209, 243, 304], "ζ = 3/8*": [69, 76, 97, 114, 133, 146, 210, 212, 308], "ζ = 1/2": [85, 89, 90, 114, 129, 148, 203, 211, 309]}, "(ζ, ζ, 0)": {"ζ = 0": [0, 0, 0, 97, 97, 153, 208, 303, 304], "ζ = 1/6": [49, 71, 96, 109, 123, 145, 209, 242, 295], "ζ = 1/4*": [74, 104, 110, 118, 121, 144, 202, 235, 280], "ζ = 1/3": [83, 109, 109, 126, 126, 140, 196, 254, 254], "ζ = 1/2": [85, 89, 90, 114, 129, 148, 203, 211, 309]}, "(0, 0, ζ)": {"ζ = 0": [0, 0, 0, 97, 97, 153, 208, 208, 340], "ζ = 1/8*": [8, 8, 16, 96, 96, 153, 209, 209, 340], "ζ = 1/4*": [15, 15, 31, 95, 95, 151, 209, 209, 340], "ζ = 3/8*": [20, 20, 41, 94, 94, 148, 209, 209, 340], "ζ = 1/2": [22, 22, 45, 93, 93, 147, 209, 209, 340]}}, "density_of_states": {"bin_width_cm-1": 20, "percent_of_modes": [0, 2, 5, 8, 13, 17, 10, 11, 0, 1, 12, 5, 3, 3, 6, 3, 0]}, "mean_frequency_cm-1": 149, "mean_frequency_by_element_cm-1": {"Mg": 224, "Br": 112}, "debye_temperature_of_the_mean_frequency_K": 287, "widest_gap_cm-1": 43, "branch_groups": [{"branches": 6, "range_cm-1": [0, 153], "kinetic_energy_percent": {"Br": 93}}, {"branches": 3, "range_cm-1": [196, 340], "kinetic_energy_percent": {"Mg": 87, "Br": 13}}], "zero_point_energy_meV_per_atom": 27.8, "vibrational_free_energy_meV_per_atom": {"50 K": 27, "100 K": 22, "200 K": 0, "298 K": -34, "600 K": -180, "1000 K": -433}, "vibrational_entropy_J_per_K_mol_atoms": {"50 K": 5.0, "100 K": 14.1, "200 K": 28.0, "298 K": 37.2, "600 K": 54.2, "1000 K": 66.8}, "isochoric_heat_capacity_J_per_K_mol_atoms": {"50 K": 9.1, "100 K": 17.1, "200 K": 22.3, "298 K": 23.7, "600 K": 24.6, "1000 K": 24.8}, "isochoric_specific_heat_at_298_K_J_per_g_K": 0.386, "mean_on_site_force_constant_N_per_m": {"Mg": 78, "Br": 69}, "rms_displacement_along_one_axis_at_298_K_Å": {"Mg": 0.13, "Br": 0.123}, "rms_displacement_along_one_axis_at_0_K_Å": {"Mg": 0.062, "Br": 0.048}, "rms_displacement_by_axis_at_298_K_Å": {"Mg": {"c": 0.154, "perpendicular to c": 0.116}, "Br": {"c": 0.131, "perpendicular to c": 0.119}}}, "measured": ["Measured: heat capacity 73.16 J/(mol K) (298.15 K).", "Measured: standard entropy 117.2 J/(mol K) (hexagonal, 298 K).", "Measured: standard entropy 28 cal/(mol K) (298 K)."], "structure": {"cell": {"a": 3.828, "c": 6.262}, "sites": [["Mg", "1a", 0, 0, 0], ["Br", "2d", "1/3", "2/3", 0.2395]], "relaxed_in": "r²SCAN+rVV10", "starting_structure": "a calculated one from the Materials Project"}, "ground_state": {"method": "r²SCAN+rVV10", "program": "dft", "energy_above_hull_meV_per_atom": 0, "magnetic_order": "none"}, "notes_on_the_results": {"notes": ["The zone's boundary is listed only where a wave doubles the cell. The softest mode there has 86% of its kinetic energy on Br and 14% on Mg, and moves the atoms mostly perpendicular to c."]}, "run_times": {"this_property": ["r²SCAN+rVV10 single point, 23 runs: from 5 s (3 atoms, 144 k-points) to 15 s (9 atoms, 48 k-points) on 4 vCPUs (AMD EPYC), summing to 4.1 min.", "r²SCAN+rVV10 single point, 26 runs (18 atoms, 24 k-points): 5 to 13 s each on 16 vCPUs, summing to 3.6 min.", "r²SCAN DFPT permittivity and Born charges with their ground state (3 atoms, 144 k-points, further k-points of its own for the field's response): 11 s on 4 vCPUs (AMD EPYC).", "phonopy, phonon spectrum and thermal properties from given force constants (3 atoms): 2 s on 4 vCPUs (AMD EPYC).", "phonopy, phonon density of states from given force constants (3 atoms): 2 s on 4 vCPUs (AMD EPYC).", "phonopy, phonon dispersion from given force constants (3 atoms): 2 s on 4 vCPUs (AMD EPYC).", "Together these used 75 vCPU-minutes."]}}